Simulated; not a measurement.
{"formula": "BaSrMgP2", "space_group": "Cmc2_1", "property": "dielectric response", "method": {"name": "r²SCAN perturbation theory for the field, and r²SCAN+rVV10 finite displacements for the vibrations, at 0 K", "program": "dft", "known_error": "In our tests against measurements, in r²SCAN, electronic permittivities of main-group and closed-shell compounds were typically 4% too high (65 crystals), and static ones under 20 were 4% off (85, mostly measured at room temperature)."}, "notes": ["In our tests on crystals that have gaps under 1.5 eV and no Pb or Bi, the electronic permittivity was up to 40% off.", "The indices and the reflectance, at normal incidence, hold well below the gap and above the vibrations, and the polarisability is by Clausius and Mossotti's relation. A single permittivity is a mean over directions, and the single index and the reflectance follow from the mean electronic permittivity. The principal indices are listed lowest first, and the birefringence is their spread.", "Tensors have x along a and y in the plane of a and b, and a Born tensor is that of the atom at its site's listed position, with a row for each direction of the field. An element's sites are numbered in the structure's order.", "The listed frequencies are harmonic, at Γ and transverse, with each degenerate set given once. Stability away from Γ wasn't calculated.", "The static permittivity is for a cell that keeps its shape, so it leaves out any part from a piezoelectric strain.", "The remaining notes are on the crystal's structure and ground state.", "The gap in r²SCAN+rVV10 is typically 20 to 30% too narrow, by our tests."], "values": {"static_permittivity": 14.7, "electronic_permittivity": 7.36, "ionic_permittivity": 7.34, "refractive_index": 2.71, "principal_refractive_indices": [2.661, 2.738, 2.741], "birefringence": 0.081, "reflectance_below_the_gap": 0.213, "electronic_polarisability_Å3_per_formula_unit": 22.9, "static_permittivity_tensor": [[14.7, 0, 0], [0, 14.6, 0], [0, 0, 14.8]], "electronic_permittivity_tensor": [[7.52, 0, 0], [0, 7.08, 0], [0, 0, 7.5]], "born_charges_e": [{"site": "Ba", "mean": 2.39, "tensor": [[2.47, 0, 0], [0, 1.83, -0.06], [0, -0.06, 2.85]]}, {"site": "Sr", "mean": 2.22, "tensor": [[2.23, 0, 0], [0, 2.58, -0.52], [0, -0.53, 1.85]]}, {"site": "Mg", "mean": 1.76, "tensor": [[1.98, 0, 0], [0, 1.56, -0.08], [0, 0.17, 1.75]]}, {"site": "P1", "mean": -3.13, "tensor": [[-3.36, 0, 0], [0, -3.07, -0.22], [0, -0.03, -2.96]]}, {"site": "P2", "mean": -3.24, "tensor": [[-3.32, 0, 0], [0, -2.9, 0.36], [0, 0.04, -3.5]]}], "infrared_active_frequencies_cm-1": [67, 77, 79, 102, 108, 116, 136, 160, 161, 167, 173, 197, 201, 207, 216, 236, 247, 251, 258, 282, 297, 301], "permittivity_that_each_adds": [0.01, 0.0, 0.0, 0.0, 0.05, 0.04, 0.0, 0.98, 1.84, 0.0, 0.73, 0.76, 0.05, 0.7, 0.44, 0.02, 0.43, 0.14, 0.19, 0.23, 0.07, 0.65], "other_optical_frequencies_cm-1": [75, 88, 157, 196, 302], "highest_polar_longitudinal_frequency_cm-1": 350}, "structure": {"cell": {"a": 4.344, "b": 16.009, "c": 8.121}, "sites": [["Ba", "4a", 0, 0.054, 0], ["Sr", "4a", 0, 0.2009, 0.3403], ["Mg", "4a", 0, 0.4037, 0.1381], ["P", "4a", 0, 0.1785, 0.7039], ["P", "4a", 0, 0.4456, 0.8125]], "relaxed_in": "r²SCAN+rVV10", "starting_structure": "a calculated one, made by putting other elements into a structure from the Materials Project or the Crystallography Open Database and relaxing it with the learned potential PET-OMat"}, "ground_state": {"method": "r²SCAN+rVV10", "program": "dft", "energy_above_hull_meV_per_atom": 49, "magnetic_order": "none"}, "notes_on_the_results": {"notes": ["Of the 7.34 that the ions add to the mean permittivity, 1.84 comes from the vibration at 161 cm⁻¹ (kinetic energy 58% P, 30% Sr and 11% Mg), 0.98 from that at 160 cm⁻¹ (47% P, 28% Mg and 16% Sr) and 0.76 from that at 197 cm⁻¹ (93% P). The polar vibrations' mean frequency, weighted by what each adds and taken over inverse squares, is 187 cm⁻¹.", "The lowest optical vibration's kinetic energy is 75% Ba, 13% P and 11% Sr, and the highest one's 62% Mg and 37% P.", "The remaining notes are on the crystal's structure and ground state.", "The crystal lies 49 meV per atom above another structure of this formula, one from OQMD in space group Cmc2_1 too but with its atoms arranged differently."]}, "run_times": {"this_property": ["r²SCAN+rVV10 finite-difference Γ-point phonons with their ground state (10 atoms, 48 k-points): 54 s on 16 vCPUs (Intel Xeon).", "r²SCAN DFPT permittivity and Born charges with their ground state (10 atoms, 48 k-points, further k-points of its own for the field's response): 23 s on 16 vCPUs (Intel Xeon).", "Together these used 21 vCPU-minutes."]}}